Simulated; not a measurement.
{"formula": "La2NiGe2", "space_group": "C2/m", "property": "electric field gradients and quadrupole couplings", "method": {"name": "r²SCAN", "program": "our DFT code", "known_error": "In our tests on 74 crystals, none a known magnet or with a U, 83 quadrupole couplings lay typically 10% from the measured ones, but small ones can be far off, and in four salts with nearly degenerate d orbitals Fe's Mössbauer splittings were mostly 1.6 to 3 times too large."}, "notes": ["The gradients are for atoms at rest. Vzz is the tensor's principal value of largest size. A coupling is the size of eQVzz/h, for the isotope's tabulated quadrupole moment Q (Stone, IAEA, INDC(NDS)-0833, 2021). A site's number counts its element's sites in the structure's order.", "The gradient at Ni is less sure than the known error says. In our repeats of gradients over 0.3 × 10²¹ V/m² that passed our other checks, our DFT code's and VASP's sizes differed by over a quarter at 17 of 48 sites of Ni and 12 of 44 of Ir, against 4% of all others.", "The gradients are those of the magnetic state, whose order, uneven filling of the orbitals or slight distortion can give a site a gradient or an asymmetry that the structure's symmetry forbids. Where it makes a site's atoms differ, the largest is given. An NQR line leaves out the hyperfine field of that order, which would split it."], "caution": "Some of these results are doubtful; see the notes after them.", "structure": {"cell": {"a": 11.44, "b": 4.278, "c": 10.601, "beta": 117.74}, "sites": [["La", "4i", -0.0071, 0, 0.1578], ["La", "4i", 0.192, 0, 0.6095], ["Ni", "4i", 0.288, 0, 0.1583], ["Ge", "4i", 0.3159, 0, 0.9357], ["Ge", "4i", 0.4959, 0, 0.6231]], "relaxed_in": "r²SCAN", "starting_structure": "a guess, made by putting other elements into a structure that a learned potential had relaxed, and scaling its cell"}, "values": {"sites": {"La1": {"Vzz_1e21_V_per_m2": 10.6, "asymmetry": 0.21, "Vzz_axis": "at 45° to its shortest bond (to Ge)", "isotope": "139La", "quadrupole_coupling_size_MHz": 52.7, "highest_NQR_line_MHz": 11.2}, "La2": {"Vzz_1e21_V_per_m2": -4.11, "asymmetry": 0.9, "Vzz_axis": "towards a neighbouring Ge", "isotope": "139La", "quadrupole_coupling_size_MHz": 20.5, "highest_NQR_line_MHz": 4.01}, "Ni": {"Vzz_1e21_V_per_m2": 1.68, "asymmetry": 0.15, "isotope": "61Ni", "quadrupole_coupling_size_MHz": 6.59, "highest_NQR_line_MHz": 3.31}, "Ge1": {"Vzz_1e21_V_per_m2": 10.0, "asymmetry": 0.37, "isotope": "73Ge", "quadrupole_coupling_size_MHz": 47.4, "highest_NQR_line_MHz": 7.82}, "Ge2": {"Vzz_1e21_V_per_m2": 10.2, "asymmetry": 0.2, "isotope": "73Ge", "quadrupole_coupling_size_MHz": 48.3, "highest_NQR_line_MHz": 8.03}}}, "ground_state": {"method": "r²SCAN", "program": "our DFT code", "energy_above_hull_meV_per_atom": 54, "magnetic_order": "ferromagnetic", "kind_of_order_is_decided_in_this_method": false}, "notes_on_the_results": {"notes": ["At Ni, Ge1 and Ge2, a coarser mesh of k-points may change the gradient by up to a quarter, or by 0.04 × 10²¹ V/m² where it is small.", "Where the asymmetry is near 1, Vzz's sign and axis say little.", "The remaining notes are on the crystal's structure and ground state.", "Another structure of this formula, one from Alexandria in space group C2/m too but with its atoms arranged differently, lies 30 meV per atom below the crystal.", "The magnetic order is undecided, since the lowest states are too close to rank with confidence. DFT often gives a metal weak moments that the real one lacks, so this one's may not be real."]}, "run_times": {"this_property": ["Our DFT code, r²SCAN single point with electric field gradients, 2 runs (10 atoms, spin-polarised): 3.0 min (900 k-points) and 4.3 min (1,920 k-points) on 16 vCPUs (AMD EPYC)."]}}